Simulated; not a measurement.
{"material": "amorphous SiO₂/largely crystalline HfO₂ with an oxide layer of 75% Lu and 25% Zr", "family": "dipole layers between amorphous silica and largely crystalline hafnia", "design": {"dopant": "Lu", "codopant": "Zr", "share": 25}, "added_cations_1e14_per_cm2": {"Lu": 5.44, "Zr": 1.81}, "method": "Learned potentials made this structure. NEP89 quenched the two films, and PET-MAD relaxed them, and then, with every mass set to 25 u, melted the middle of the stack at 5000 K, held it at 3200 K for 4.5 ps, cooled it to 1400 K in 9 ps and then to 100 K, and relaxed it. r²SCAN at 500 eV (PAW, Γ point, dipole correction) then relaxed it for up to 12 steps, towards 0.12 eV/Å. Atoms tagged 0 stayed where the potentials put them, and those tagged 2 moved as one body. The undoped stacks' and crystalline oxides' values were calculated beforehand in the DFT code, with the same PAW files. A threshold shift is the vacuum step of a blank, which is the same stack with a layer of HfO₂, less this stack's.", "check_against_measurements": "This method missed its check: for six elements, differences between mean shifts were 0.32 V off, where 0.25 was allowed and predicting no change gives 0.44. That supports a large change's direction, and not its size. The other quantities are unchecked. No measured shift was compared for Lu. No measured shift was compared for Zr.", "limits": "There is no silicon channel, gate metal or fixed charge, and the layer was put at the interface by hand. The potentials have no explicit long-range electrostatics. PET-MAD's energies favour large dipoles more than r²SCAN's do, so it probably exaggerates differences between layers. The slab's free faces can set its gap. The melt's height is fixed by an assumed volume for each oxide, which the added thickness mostly repeats.", "note": "This is one small glass. Its step scatters from glass to glass by 0.6 to 1.2 V, depending on the layer, so only the mean of many is a prediction. A state's shares are as the DFT code divides it among the atoms, and another division would give other shares.", "zero_of_the_shifts": "The blank only adds HfO₂ to HfO₂, which should shift nothing, yet its vacuum step lies 0.26 ± 0.05 V from that of the stack with no layer, for an unknown cause. So the zero of these shifts is unsure by about that much, and those from the blank were mostly more negative than the measured ones. This layer's mean shift is negative from the blank and positive from the stack with no layer, so the calculation doesn't show which way it moves a threshold.", "threshold_shift_of_all_cells_V": {"mean": -0.255, "standard_error": 0.071, "cells": 127, "mean_from_the_stack_with_no_layer": 0.009}, "r2SCAN": {"vacuum_step_hafnia_less_silica_eV": -1.465, "slab_gap_eV": 4.107, "highest_filled_state_shares": {"Si": 0.02, "O": 0.87, "Hf": 0.0, "Lu": 0.1, "Zr": 0.0}, "lowest_empty_state_shares": {"Si": 0.02, "O": 0.32, "Hf": 0.08, "Lu": 0.02, "Zr": 0.57}, "threshold_shift_V": 0.092, "largest_force_left_eV_per_angstrom": 0.108, "dopants": {"Lu": {"effective_coordination_number": 5.38, "oxygen_bond_angstrom": 2.205, "share_of_its_oxygens_on_Si": 0.72, "share_of_its_oxygens_on_Hf": 0.32}, "Zr": {"effective_coordination_number": 4.76, "oxygen_bond_angstrom": 2.081, "share_of_its_oxygens_on_Si": 0.55, "share_of_its_oxygens_on_Hf": 0.45}}, "Si_O_Si_bridges": 39, "oxygens_on_one_Si": 20, "O_O_bonds": 0}, "structure_from_the_learned_potentials": {"cell_angstrom": [10.5, 10.5, 29.0], "elements": "Si Si Si O Si O Si O O O O Si Si Si Si O O Si O Si Si O O Si O Si O O Si O O Si O Si O Si Si O Si Si Si O O O O O O O O Si O O O O Si O O O O O O O O O O O O O O O O O O Hf Hf O O O O O O O O O Hf O O O O O O O O Hf O O O Hf O Hf O O Hf O Hf Hf Hf O O O Hf O O Hf Hf O O Hf O O Hf Hf O O O Hf Hf O O Hf Hf O Hf O O O O Hf Hf O O Hf O O Lu O O O O O O Lu Zr O Lu O O Lu O O Zr Lu O O Lu", "tags": "101111000111011101011101101001101000010001110000010101001001000001010111211112112111222122212111221211221122222222112222112121111211212112121221111111111111111111111", "positions_angstrom": [[0.986, 8.958, 11.723], [4.583, 10.281, 6.18], [5.728, 5.866, 11.095], [2.516, 8.421, 11.564], [5.905, 9.758, 14.554], [8.445, 3.742, 10.118], [7.96, 3.932, 8.566], [3.571, 0.845, 5.422], [2.392, 4.998, 7.684], [6.195, 2.742, 13.814], [5.88, 6.772, 9.771], [2.538, 7.266, 16.924], [2.43, 1.911, 5.939], [2.994, 6.872, 11.444], [4.263, 3.137, 10.481], [2.933, 0.624, 9.795], [4.439, 0.126, 7.783], [7.304, 1.702, 13.385], [9.932, 1.533, 7.438], [8.554, 6.46, 11.913], [8.948, 2.37, 10.873], [0.885, 10.486, 12.16], [4.771, 2.489, 8.961], [9.361, 8.493, 13.737], [5.278, 4.376, 10.748], [3.667, 1.329, 8.585], [3.058, 6.471, 9.874], [2.744, 3.464, 5.511], [8.448, 7.494, 6.737], [7.8, 1.924, 11.872], [9.421, 9.933, 14.399], [3.612, 7.319, 6.467], [2.125, 6.06, 12.522], [7.721, 10.218, 5.998], [0.664, 5.128, 5.818], [2.115, 6.365, 8.516], [6.062, 6.389, 8.206], [8.647, 1.863, 14.335], [2.249, 4.91, 6.059], [8.604, 1.15, 8.292], [9.87, 1.815, 5.834], [2.67, 3.592, 10.607], [6.811, 0.119, 13.467], [8.791, 6.693, 10.313], [9.361, 3.34, 5.497], [0.924, 1.578, 5.37], [7.606, 2.42, 8.107], [9.434, 7.773, 8.015], [8.337, 8.736, 5.696], [9.982, 7.381, 9.471], [4.711, 6.505, 7.345], [4.283, 2.068, 11.724], [7.852, 10.403, 7.611], [5.697, 8.106, 14.362], [9.651, 4.77, 6.241], [9.295, 4.494, 7.813], [0.651, 6.312, 9.179], [6.132, 10.405, 5.653], [3.072, 6.178, 5.411], [1.37, 8.389, 16.274], [4.128, 8.732, 5.881], [7.008, 7.414, 7.431], [8.808, 6.131, 5.906], [6.715, 4.896, 8.195], [2.352, 7.602, 7.477], [10.374, 2.581, 11.632], [8.712, 0.802, 5.255], [0.124, 8.574, 10.393], [2.51, 1.845, 7.566], [9.088, 1.108, 9.828], [7.027, 5.85, 12.056], [9.737, 5.59, 12.557], [8.606, 1.735, 23.672], [3.002, 6.561, 19.712], [8.276, 10.471, 19.662], [4.165, 8.741, 20.08], [1.442, 10.272, 18.567], [8.575, 3.486, 21.717], [1.93, 1.894, 19.763], [9.062, 7.555, 17.698], [0.921, 8.721, 23.745], [7.101, 8.714, 20.027], [9.389, 5.356, 20.065], [4.642, 5.307, 19.915], [4.73, 5.223, 22.201], [8.609, 8.728, 23.681], [8.573, 10.475, 21.725], [6.537, 7.106, 18.163], [5.85, 3.477, 21.905], [3.36, 1.728, 23.683], [8.578, 6.986, 21.716], [1.746, 7.553, 18.563], [0.605, 6.98, 21.916], [3.142, 3.446, 19.448], [8.384, 7.987, 12.552], [1.967, 4.988, 19.952], [3.361, 8.719, 23.672], [7.319, 6.977, 23.298], [4.464, 1.799, 20.074], [9.986, 5.232, 22.203], [3.417, 5.658, 17.625], [4.375, 0.164, 18.152], [7.314, 3.481, 23.298], [3.326, 6.957, 21.723], [8.324, 7.105, 19.558], [3.066, 0.197, 19.664], [9.986, 8.726, 22.214], [3.32, 10.48, 21.727], [3.321, 3.468, 21.718], [3.359, 5.214, 23.678], [9.986, 1.729, 22.21], [0.919, 1.73, 23.74], [0.916, 5.229, 23.735], [7.317, 10.479, 23.306], [5.456, 8.863, 18.544], [3.118, 6.859, 15.243], [0.598, 3.479, 21.919], [2.07, 10.475, 23.315], [6.17, 8.724, 23.729], [0.599, 10.476, 21.932], [8.627, 3.496, 19.556], [5.533, 5.232, 17.909], [6.165, 5.228, 23.727], [0.079, 1.269, 16.109], [8.606, 5.236, 23.668], [2.34, 4.389, 16.145], [5.829, 1.661, 18.273], [7.255, 1.835, 19.671], [2.029, 3.014, 17.541], [2.069, 6.971, 23.308], [0.241, 8.762, 17.934], [9.735, 8.678, 19.956], [4.729, 1.728, 22.207], [6.836, 10.318, 18.2], [6.167, 1.734, 23.73], [7.167, 4.555, 18.71], [9.678, 3.146, 17.968], [4.737, 8.723, 22.205], [0.482, 1.697, 18.15], [5.845, 10.478, 21.921], [4.613, 0.184, 14.759], [2.07, 3.475, 23.306], [5.851, 6.973, 21.907], [7.043, 1.966, 16.705], [2.014, 1.613, 11.284], [9.772, 1.587, 20.045], [1.996, 2.278, 13.39], [6.022, 5.817, 15.921], [4.688, 3.357, 17.933], [7.053, 9.576, 15.794], [3.974, 8.018, 17.433], [7.491, 7.474, 16.135], [8.433, 0.743, 16.143], [0.378, 8.213, 13.077], [0.199, 1.201, 13.994], [1.034, 4.517, 14.602], [4.55, 6.578, 12.051], [4.232, 2.136, 13.872], [1.298, 6.02, 16.63], [9.414, 10.478, 17.899], [4.742, 6.193, 14.431], [0.856, 6.658, 14.627], [9.26, 7.351, 14.903], [3.918, 4.273, 14.809], [0.996, 4.271, 12.493]]}, "structure_after_r2SCAN": {"cell_angstrom": [10.5, 10.5, 29.0], "elements": "Si Si Si O Si O Si O O O O Si Si Si Si O O Si O Si Si O O Si O Si O O Si O O Si O Si O Si Si O Si Si Si O O O O O O O O Si O O O O Si O O O O O O O O O O O O O O O O O O Hf Hf O O O O O O O O O Hf O O O O O O O O Hf O O O Hf O Hf O O Hf O Hf Hf Hf O O O Hf O O Hf Hf O O Hf O O Hf Hf O O O Hf Hf O O Hf Hf O Hf O O O O Hf Hf O O Hf O O Lu O O O O O O Lu Zr O Lu O O Lu O O Zr Lu O O Lu", "tags": "101111000111011101011101101001101000010001110000010101001001000001010111211112112111222122212111221211221122222222112222112121111211212112121221111111111111111111111", "positions_angstrom": [[0.92, 9.004, 11.684], [4.583, 10.281, 6.18], [5.687, 5.886, 11.081], [2.455, 8.466, 11.56], [5.681, 9.861, 14.478], [8.433, 3.767, 10.116], [7.96, 3.932, 8.566], [3.571, 0.845, 5.422], [2.392, 4.998, 7.684], [6.009, 2.898, 13.666], [5.866, 6.788, 9.763], [2.28, 7.455, 16.75], [2.43, 1.911, 5.939], [2.942, 6.923, 11.409], [4.203, 3.169, 10.451], [2.915, 0.606, 9.774], [4.439, 0.126, 7.783], [7.1, 1.831, 13.271], [9.932, 1.533, 7.438], [8.49, 6.515, 11.87], [8.842, 2.373, 10.865], [0.805, 10.541, 12.076], [4.771, 2.489, 8.961], [9.194, 8.622, 13.608], [5.214, 4.405, 10.74], [3.667, 1.329, 8.585], [3.06, 6.512, 9.854], [2.744, 3.464, 5.511], [8.448, 7.494, 6.737], [7.599, 1.942, 11.747], [9.209, 10.077, 14.226], [3.612, 7.319, 6.467], [2.052, 6.096, 12.453], [7.721, 10.218, 5.998], [0.664, 5.128, 5.818], [2.115, 6.365, 8.516], [6.062, 6.389, 8.206], [8.45, 2.014, 14.2], [2.249, 4.91, 6.059], [8.604, 1.15, 8.292], [9.87, 1.815, 5.834], [2.606, 3.626, 10.531], [6.614, 0.256, 13.445], [8.778, 6.652, 10.273], [9.361, 3.34, 5.497], [0.924, 1.578, 5.37], [7.606, 2.42, 8.107], [9.434, 7.773, 8.015], [8.337, 8.736, 5.696], [9.971, 7.364, 9.458], [4.711, 6.505, 7.345], [4.177, 2.096, 11.688], [7.852, 10.403, 7.611], [5.47, 8.231, 14.235], [9.651, 4.77, 6.241], [9.295, 4.494, 7.813], [0.652, 6.301, 9.186], [6.132, 10.405, 5.653], [3.072, 6.178, 5.411], [1.115, 8.565, 16.101], [4.128, 8.732, 5.881], [7.008, 7.414, 7.431], [8.808, 6.131, 5.906], [6.715, 4.896, 8.195], [2.352, 7.602, 7.477], [10.221, 2.588, 11.703], [8.712, 0.802, 5.255], [0.088, 8.583, 10.352], [2.51, 1.845, 7.566], [9.073, 1.118, 9.833], [6.99, 5.859, 12.033], [9.688, 5.718, 12.593], [8.336, 1.926, 23.501], [2.725, 6.724, 19.544], [8.011, 10.66, 19.496], [3.919, 8.93, 19.889], [1.196, 10.454, 18.391], [8.306, 3.677, 21.546], [1.668, 2.055, 19.627], [8.814, 7.753, 17.546], [0.652, 8.912, 23.574], [6.841, 8.907, 19.859], [9.088, 5.544, 19.888], [4.38, 5.479, 19.768], [4.461, 5.414, 22.03], [8.34, 8.918, 23.51], [8.303, 10.665, 21.554], [6.289, 7.244, 18.046], [5.58, 3.668, 21.734], [3.09, 1.919, 23.512], [8.309, 7.176, 21.545], [1.5, 7.759, 18.399], [0.336, 7.17, 21.745], [2.871, 3.602, 19.311], [8.269, 8.076, 12.399], [1.694, 5.159, 19.786], [3.092, 8.909, 23.501], [7.05, 7.167, 23.127], [4.21, 1.986, 19.91], [9.716, 5.422, 22.032], [3.178, 5.874, 17.508], [4.127, 0.377, 17.979], [7.045, 3.672, 23.127], [3.057, 7.148, 21.552], [8.084, 7.328, 19.4], [2.82, 0.368, 19.48], [9.716, 8.917, 22.043], [3.051, 10.671, 21.556], [3.052, 3.658, 21.547], [3.09, 5.405, 23.507], [9.717, 1.92, 22.039], [0.65, 1.92, 23.569], [0.647, 5.42, 23.564], [7.048, 10.669, 23.135], [5.203, 9.051, 18.342], [2.858, 6.977, 15.11], [0.328, 3.67, 21.748], [1.801, 10.666, 23.144], [5.901, 8.915, 23.558], [0.33, 10.667, 21.761], [8.384, 3.671, 19.382], [5.278, 5.391, 17.772], [5.895, 5.418, 23.556], [-0.158, 1.408, 15.971], [8.337, 5.426, 23.497], [2.151, 4.557, 16.066], [5.591, 1.873, 18.112], [7.008, 2.02, 19.52], [1.765, 3.184, 17.42], [1.8, 7.162, 23.137], [-0.001, 8.956, 17.739], [9.484, 8.877, 19.801], [4.46, 1.919, 22.036], [6.566, 10.528, 18.066], [5.898, 1.925, 23.56], [6.867, 4.58, 18.494], [9.425, 3.324, 17.788], [4.468, 8.913, 22.034], [0.222, 1.874, 17.998], [5.576, 10.669, 21.75], [4.397, 0.292, 14.693], [1.8, 3.666, 23.135], [5.582, 7.164, 21.736], [6.781, 2.099, 16.506], [1.949, 1.632, 11.203], [9.518, 1.772, 19.873], [1.88, 2.365, 13.29], [5.776, 5.95, 15.796], [4.377, 3.534, 17.744], [6.807, 9.662, 15.732], [3.721, 8.236, 17.218], [7.261, 7.566, 16.006], [8.183, 0.884, 15.971], [0.238, 8.312, 13.022], [0.02, 1.333, 13.863], [0.848, 4.549, 14.523], [4.495, 6.613, 12.018], [4.054, 2.26, 13.842], [1.048, 6.173, 16.504], [9.148, 10.652, 17.736], [4.492, 6.315, 14.315], [0.564, 6.672, 14.482], [9.03, 7.504, 14.784], [3.709, 4.392, 14.712], [0.944, 4.294, 12.429]]}, "run_times": ["melt and quench of 2 cells with the learned potential PET-MAD, 64 runs (165 atoms): 2,137 to 4,841 s each on 4 vCPUs (AMD EPYC, Intel Xeon).", "r²SCAN relaxation, 127 runs (165 atoms): 140 to 736 s each on 16 vCPUs (AMD EPYC, Intel Xeon).", "HSE06 single point, 4 runs (165 atoms): 404 to 910 s each on 16 vCPUs (AMD EPYC, Intel Xeon)."]}